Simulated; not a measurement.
{"formula": "Na4SbI", "space_group": "I4_1/amd", "property": "orbital make-up of the electronic states", "method": {"name": "r²SCAN+rVV10, with Löwdin's projections of the states", "program": "our DFT code", "known_error": "In our tests on 61 crystals, our DFT code and VASP agreed within 0.05 eV on a centre and 1 point on a share nine times in ten, but another choice of orbitals often changes a share by 10 to 60% of itself, and typically moves a centre by 0.1 eV, or by 0.3 for an early metal's d and 0.7 for a metal's p."}, "notes": ["Our DFT code projects the states on free atoms' orbitals, made orthogonal by Löwdin's method, and our own script averages over energy, so counts and shares are approximate.", "A shell's centre is the mean energy of the middle 80% of its filled states, over all its element's atoms, and its marks are the means around their 10% and 90% points. Its count includes its share of the bonds, so a formally empty shell has one too.", "Energies are from the valence-band top, and states are counted down to −17 eV. A shell may have gaps between its marks, so its centre is a mean and needn't be a level. Weight in a distant band can pull a mark far out, and the centre too.", "The shares of the highest filled and the lowest empty state are means over any states that are degenerate with them. Those within 0.3 eV can differ, since a flatter band nearby can outweigh that state.", "These states are calculated without spin–orbit coupling, which would split I 5p and Sb 5p.", "The remaining notes are on the crystal's structure and ground state.", "Without spin–orbit coupling, a narrow gap in r²SCAN+rVV10 of a compound of Sb, Te, Hg or Tl can be too wide as well as too narrow."], "caution": "Some of these results are doubtful; see the notes after them.", "structure": {"origin_choice": 2, "cell": {"a": 7.393, "c": 14.823}, "sites": [["Na", "16f", 0.2203, 0, 0], ["Sb", "4a", 0, 0.75, 0.125], ["I", "4b", 0, 0.25, 0.375]], "relaxed_in": "r²SCAN+rVV10", "starting_structure": "a calculated one from the Alexandria database"}, "values": {"filled_shells": {"Sb 5s": {"electrons_per_atom": 1.7, "centre_eV": -7.55, "lower_mark_eV": -7.7, "upper_mark_eV": -7.3}, "Sb 5p": {"electrons_per_atom": 4.8, "centre_eV": -0.57, "lower_mark_eV": -1.1, "upper_mark_eV": -0.1}, "I 5p": {"electrons_per_atom": 5.7, "centre_eV": -3.87, "lower_mark_eV": -4.1, "upper_mark_eV": -3.6}}, "shares_within_0.3_eV_of_the_valence_band_top_percent": {"Sb 5p": 90, "I 5p": 1, "the rest": 9}, "shares_within_0.3_eV_of_the_conduction_band_bottom_percent": {"Sb 5s": 18, "Sb 5p": 7, "I 5p": 1, "the rest": 74}, "shares_of_the_highest_filled_state_percent": {"Sb 5p": 94, "the rest": 6}, "shares_of_the_lowest_empty_state_percent": {"Sb 5s": 20, "the rest": 80}}, "ground_state": {"method": "r²SCAN+rVV10", "program": "our DFT code", "energy_above_hull_meV_per_atom": 54, "magnetic_order": "none"}, "notes_on_the_results": {"notes": ["The rest of the states lies in shells that aren't named, such as most elements' outer s, or in no orbital, as between the atoms. At the conduction-band bottom it is so large that the named shells are a poor description. Most metals' empty p shells aren't projected on, so their neighbours' counts and shares take in part of that weight."]}, "run_times": {"this_property": ["Our DFT code, r²SCAN+rVV10 single point with density of states (12 atoms, 4×4×4 k-mesh, 9×9×9 k-mesh for the density of states): 12 s on 16 vCPUs (AMD EPYC)."]}}